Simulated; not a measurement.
{"formula": "Ru3Ga2Al", "space_group": "Cmmm", "property": "electric field gradients and quadrupole couplings", "method": {"name": "r²SCAN", "program": "dft", "known_error": "In our tests on 74 crystals, 83 quadrupole couplings of various elements lay typically 10% from the measured ones, and within 25% four times in five, though small ones can be far off."}, "notes": ["The gradients are for atoms at rest. Vzz is the tensor's principal value of largest size. A coupling is the size of eQVzz/h, for the isotope's tabulated quadrupole moment Q (Stone, IAEA, INDC(NDS)-0833, 2021). A site's number counts its element's sites in the structure's order."], "caution": "Some of these results are doubtful; see the notes after them.", "structure": {"cell": {"a": 4.23, "b": 12.703, "c": 2.992}, "sites": [["Ru", "2a", 0, 0, 0], ["Ru", "4i", 0, 0.3321, 0], ["Ga", "4j", 0, 0.1646, 0.5], ["Al", "2c", 0.5, 0, 0.5]], "relaxed_in": "r²SCAN", "starting_structure": "a calculated one from the Alexandria database"}, "values": {"sites": {"Ru1": {"Vzz_1e21_V_per_m2": 0.87, "asymmetry": 0.52, "isotope": "101Ru", "quadrupole_coupling_size_MHz": 9.73, "highest_NQR_line_MHz": 2.79}, "Ru2": {"Vzz_1e21_V_per_m2": -0.63, "asymmetry": 0.14, "isotope": "101Ru", "quadrupole_coupling_size_MHz": 6.96, "highest_NQR_line_MHz": 2.08}, "Ga": {"Vzz_1e21_V_per_m2": 0.4, "asymmetry": 0.16, "isotope": "69Ga", "quadrupole_coupling_size_MHz": 1.66, "highest_NQR_line_MHz": 0.831}, "Al": {"Vzz_1e21_V_per_m2": -0.29, "asymmetry": 0.06, "Vzz_axis": "along c", "isotope": "27Al", "quadrupole_coupling_size_MHz": 1.03, "highest_NQR_line_MHz": 0.309}}}, "ground_state": {"method": "r²SCAN", "program": "dft", "energy_above_hull_meV_per_atom": 0, "magnetic_order": "none"}, "notes_on_the_results": {"notes": ["By Löwdin's projections, Al's p orbital along the axis of Vzz holds 0.71 electrons, and the two across it 0.69 each on average. These counts move charge from anions to cations, so they compare only between sites with like neighbours, and to about 0.03 electron. In our tests an imbalance of under 0.2 electron followed the gradient poorly.", "At Ru1, Ru2 and Ga, a coarser mesh of k-points may change the gradient by up to a quarter, or by 0.04 × 10²¹ V/m² where it is small."]}, "run_times": {"this_property": ["r²SCAN single point with electric field gradients (6 atoms, 5,100 k-points): 16 s on 16 vCPUs (AMD EPYC).", "r²SCAN single point with electric field gradients (6 atoms, 2,304 k-points): 25 s on 4 vCPUs (AMD EPYC).", "r²SCAN single point (6 atoms, 1,080 k-points): 20 s on 4 vCPUs (AMD EPYC).", "Together these used 7.3 vCPU-minutes."]}}